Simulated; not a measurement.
{"formula": "Bi7Ta3O18", "space_group": "P1", "property": "large polarons", "method": {"name": "r²SCAN, by Fröhlich's model and Feynman's solution of it, from the band masses, the Born charges and the vibrations at Γ", "program": "dft", "known_error": "In our tests on six simple semiconductors and halides, the electrons' coupling lay within 20% of the value that follows from measurements in five (listed by Devreese, arXiv:cond-mat/0004497) and was half of it in CuCl (whose measured phonon we took from memory), and holes, edges of d or f bands and compounds of Pb, Bi or Po weren't tested."}, "notes": ["Spin–orbit coupling is left out. Where an edge is made of the levels of Bi or Ta, other than s levels, it can change that carrier's mass severalfold, and the other values change with the mass.", "Masses are in electron masses, at the polar phonons' energy from each band edge, and α is the Fröhlich coupling. The model leaves out short-range forces, which can trap a carrier whatever its α.", "Here k is in the reciprocal vectors of the cell that is given.", "The remaining notes are on the crystal's structure and ground state.", "With spin–orbit coupling a gap in r²SCAN is usually too narrow, so it needn't be nearer the real one than the gap without."], "caution": "Some of these results are doubtful; see the notes after them.", "structure": {"cell": {"a": 6.655, "b": 7.613, "c": 16.687, "alpha": 103.15, "beta": 94.23, "gamma": 90.06}, "sites": [["Bi", "1a", 0, 0, 0], ["Bi", "1a", 0.0025, 0.4811, 0.9764], ["Bi", "1a", 0.132, 0.0336, 0.5845], ["Bi", "1a", 0.1297, 0.5413, 0.6197], ["Bi", "1a", 0.2998, 0.9045, 0.7992], ["Bi", "1a", 0.3573, 0.3889, 0.7959], ["Bi", "1a", 0.4681, 0.7556, 0.016], ["Bi", "1a", 0.4751, 0.2534, 0.0173], ["Bi", "1a", 0.6162, 0.8046, 0.616], ["Bi", "1a", 0.6292, 0.2927, 0.5884], ["Bi", "1a", 0.669, 0.0984, 0.2009], ["Bi", "1a", 0.7206, 0.5939, 0.1897], ["Bi", "1a", 0.9013, 0.7033, 0.4116], ["Bi", "1a", 0.9587, 0.2159, 0.4048], ["Ta", "1a", 0.1915, 0.8427, 0.188], ["Ta", "1a", 0.1952, 0.341, 0.1902], ["Ta", "1a", 0.418, 0.4611, 0.4167], ["Ta", "1a", 0.4237, 0.9566, 0.4119], ["Ta", "1a", 0.828, 0.6462, 0.7936], ["Ta", "1a", 0.8334, 0.1417, 0.7908], ["O", "1a", 0.1228, 0.579, 0.7598], ["O", "1a", 0.1276, 0.1781, 0.7781], ["O", "1a", 0.1179, 0.505, 0.434], ["O", "1a", 0.1239, 0.9272, 0.4443], ["O", "1a", 0.1348, 0.5978, 0.2007], ["O", "1a", 0.1625, 0.3143, 0.0606], ["O", "1a", 0.1655, 0.739, 0.0616], ["O", "1a", 0.2421, 0.0777, 0.1605], ["O", "1a", 0.2882, 0.8222, 0.6656], ["O", "1a", 0.303, 0.9275, 0.2993], ["O", "1a", 0.3086, 0.9812, 0.9652], ["O", "1a", 0.3179, 0.3677, 0.2978], ["O", "1a", 0.316, 0.4717, 0.9347], ["O", "1a", 0.333, 0.3243, 0.6473], ["O", "1a", 0.3575, 0.2192, 0.4375], ["O", "1a", 0.4568, 0.9779, 0.5372], ["O", "1a", 0.4601, 0.563, 0.5369], ["O", "1a", 0.4711, 0.6983, 0.3952], ["O", "1a", 0.4912, 0.3664, 0.156], ["O", "1a", 0.4913, 0.7872, 0.1577], ["O", "1a", 0.5472, 0.1005, 0.8026], ["O", "1a", 0.553, 0.7032, 0.8035], ["O", "1a", 0.6449, 0.0378, 0.0725], ["O", "1a", 0.6947, 0.0068, 0.4012], ["O", "1a", 0.6992, 0.4034, 0.4058], ["O", "1a", 0.7378, 0.5294, 0.0644], ["O", "1a", 0.7766, 0.5397, 0.6687], ["O", "1a", 0.7744, 0.1382, 0.6723], ["O", "1a", 0.798, 0.41, 0.8208], ["O", "1a", 0.8812, 0.7813, 0.5385], ["O", "1a", 0.8872, 0.8817, 0.764], ["O", "1a", 0.9038, 0.1604, 0.912], ["O", "1a", 0.9113, 0.8939, 0.197], ["O", "1a", 0.9153, 0.2987, 0.2016], ["O", "1a", 0.9311, 0.7474, 0.9066], ["O", "1a", 0.9693, 0.2572, 0.533]], "relaxed_in": "r²SCAN", "starting_structure": "a measured one from the Crystallography Open Database"}, "values": {"electron_frohlich_coupling": 2.44, "electron_polaron_binding_meV": 154, "electron_polaron_mass_m_e": 1.5, "hole_frohlich_coupling": null, "hole_polaron_binding_meV": null, "hole_polaron_mass_m_e": null, "mean_longitudinal_polar_phonon_meV": 61}, "ground_state": {"method": "r²SCAN", "program": "dft", "energy_above_hull_meV_per_atom": 3, "magnetic_order": "none"}, "notes_on_the_results": {"notes": ["ε∞ is 5.67 and ε₀ is 74.6, and 1/ε∞ − 1/ε₀, as a mean over directions, is 0.162. The longitudinal polar modes that screen most lie between 36 and 89 meV.", "Electrons, at a point near k = (−0.5, 0.09, 0.46): the conductivity mass is 0.86, and α uses ⟨√m⟩² = 0.96. Summed over the polar modes, α is 2.44, and with a mean phonon of 61 meV the length √(ħ/2mω) is 8.1 Å. The polaron is bound by 154 meV, and its mass is 1.5. With the band's anisotropy, the coupling is taken to add to the polaron's mass as α = 2.78 would in a round band. By direction and band, the masses run from about 0.57 to 2.3 or more, so one mass stands for them only roughly.", "Holes, at the zone-boundary point k = (0, 0.5, −0.5): the conductivity mass is 3.8, and α uses ⟨√m⟩² = 8.6. Summed over the polar modes, α is 7.31, and with a mean phonon of 61 meV the length √(ħ/2mω) is 2.7 Å. The polaron is bound by 525 meV, and its mass is 240. With the band's anisotropy, the coupling is taken to add to the polaron's mass as α = 9.02 would in a round band. By direction and band, the masses run from about 2.4 to 35 or more, so one mass stands for them only roughly. The polaron's binding and mass are unsure, since so strongly coupled a carrier may well trap itself and hop, which a large polaron's model doesn't describe. None of these numbers for the holes counts as a value, since in r²SCAN another valley at Γ, or a flat stretch of the band, lies within 0.05 eV of their edge, and the model leaves that out.", "The remaining notes are on the crystal's structure and ground state.", "The ground state's band edges weren't searched for again with spin–orbit coupling, so its gap with that may be too wide.", "Without spin–orbit coupling, a wide gap in r²SCAN of an oxide of Bi is typically within about 10% of the measured edge of absorption."]}, "run_times": {"this_property": ["r²SCAN DFPT Γ-point phonons, permittivity and Born charges with their ground state (56 atoms, 12 k-points, further k-points of its own for the field's response): 12 min on 16 vCPUs (AMD EPYC).", "r²SCAN single point with band energies, 4 runs (56 atoms, 12 k-points): from 25 s (bands at 1 k-point) to 15 min (bands at 197 k-points) on 16 vCPUs, summing to 23 min.", "r²SCAN single point with band energies, 2 runs (56 atoms, 12 k-points, bands at 7 k-points): 69 s to 3.0 min each on 4 vCPUs.", "Together these used 9.8 vCPU-hours."]}}